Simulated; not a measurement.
{"formula": "BaCaPt2As2", "space_group": "P-3m1", "property": "orbital make-up of the electronic states", "method": {"name": "r²SCAN, with Löwdin's projections of the states", "program": "our DFT code", "known_error": "In our tests on 61 crystals, our DFT code and VASP agreed within 0.05 eV on a centre and 1 point on a share nine times in ten, but another choice of orbitals often changes a share by 10 to 60% of itself, and typically moves a centre by 0.1 eV, or by 0.3 for an early metal's d and 0.7 for a metal's p."}, "notes": ["Our DFT code projects the states on free atoms' orbitals, made orthogonal by Löwdin's method, and our own script averages over energy, so counts and shares are approximate.", "A shell's centre is the mean energy of the middle 80% of its filled states, over all its element's atoms, and its marks are the means around their 10% and 90% points. Its count includes its share of the bonds, so a formally empty shell has one too.", "Energies are from the Fermi level, and states are counted down to −12 eV, or −17 for Ba 5p, As 4s and As 4p. A shell may have gaps between its marks, so its centre is a mean and needn't be a level. Weight in a distant band can pull a mark far out, and the centre too.", "Densities of states are of both spins, and are converged to about 5%, except beside narrow peaks and in dips. Those at the Fermi level are averaged over about 0.1 eV, so beside a steep edge they take in its tail.", "The rest of the states lies in shells that aren't named, such as most elements' outer s, or in no orbital, as between the atoms. Most metals' empty p shells aren't projected on, so their neighbours' counts and shares take in part of that weight.", "The empty d shells of Ba and Ca are projected on for the shares, and not for the counts.", "The d shells of Ba and Ca are wide enough to take in part of the neighbours' states, so their weight at the Fermi level can be too high.", "These states are calculated without spin–orbit coupling, which would split Ba 5p and Pt 5d."], "structure": {"cell": {"a": 4.265, "c": 9.01}, "sites": [["Ba", "1a", 0, 0, 0], ["Ca", "1b", 0, 0, 0.5], ["Pt", "2d", "1/3", "2/3", 0.2754], ["As", "2d", "1/3", "2/3", 0.7331]], "relaxed_in": "r²SCAN", "starting_structure": "a calculated one from the Alexandria database"}, "values": {"filled_shells": {"Ba 5p": {"electrons_per_atom": 6.0, "centre_eV": -13.35, "lower_mark_eV": -13.7, "upper_mark_eV": -12.4}, "Pt 5d": {"electrons_per_atom": 9.2, "centre_eV": -3.05, "lower_mark_eV": -4.9, "upper_mark_eV": -1.2}, "As 4s": {"electrons_per_atom": 1.7, "centre_eV": -11.17, "lower_mark_eV": -12.1, "upper_mark_eV": -6.2}, "As 4p": {"electrons_per_atom": 4.1, "centre_eV": -3.15, "lower_mark_eV": -5.5, "upper_mark_eV": -0.4}}, "states_at_the_fermi_level_per_eV_per_atom": 0.62, "mean_states_per_eV_per_atom_in_ranges_from_the_fermi_level": {"−1.5 to 0 eV": 0.67, "−0.3 to 0 eV": 0.79, "0 to 0.3 eV": 0.44, "0 to 1.5 eV": 0.28}, "shares_at_the_fermi_level_percent": {"As 4p": 44, "Pt 5d": 33, "Ba 5d": 9, "Ca 3d": 7, "As 4s": 2, "the rest": 6}, "states_at_the_fermi_level_per_eV_per_atom_of_its_element": {"Ba 5d": 0.34, "Ca 3d": 0.25, "Pt 5d": 0.61, "As 4s": 0.028, "As 4p": 0.81}}, "ground_state": {"method": "r²SCAN", "program": "our DFT code", "energy_above_hull_meV_per_atom": 27, "magnetic_order": "none"}, "notes_on_the_results": {"notes": ["Within 1.5 eV of the Fermi level the density of states, per eV and atom and averaged over about 0.1 eV, is highest (0.86) at −1.15 eV. It stays above half of that from −1.43 to +0.18 eV. Within 1.5 eV of the Fermi level it is lowest (0.16) at +0.80 eV."]}, "run_times": {"this_property": ["Our DFT code, r²SCAN single point with density of states, 2 runs (6 atoms, 400 k-points, 2,592-point k-mesh for the density of states): 8 to 23 s each on 16 vCPUs.", "Of these, the runs added for the analysis of the shells (methods run: r²SCAN) used 2.1 vCPU-minutes.", "Of these, the runs added for the analysis of the Fermi level (methods run: r²SCAN) used 6.1 vCPU-minutes.", "A calculation may also rest on runs that weren't added for it."]}}